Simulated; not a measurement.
{"formula": "MnSb2Te4", "space_group": "C2/m", "property": "relaxed structure and formation energy", "method": {"name": "r²SCAN+rVV10", "program": "dft"}, "notes": ["A learned potential took the relaxation's first steps, and DFT finished it. No distortion of lower symmetry was looked for, except any that an order of spins or orbitals brings, so the crystal may be unstable against one.", "The values with spin–orbit coupling rest on a further run, with no atom moved and the spins started along c. All the others leave it out.", "The hull is built from a list of measured and predicted phases of these elements, in the same method. Most of those were relaxed by a learned potential and then loosely by DFT, which in a few left the potential's cell as it was.", "In our tests the cohesive energies of 22 transition metals missed by 0.4 eV per atom on average, and a compound carries its elements' errors in proportion.", "A label such as Mn1 counts that element's sites, in the structure's order.", "Its gap is called direct or indirect in the zone of the magnetic cell, which is twice as large as the crystal's primitive cell and folds its bands.", "Without a U, the gap in r²SCAN+rVV10 of a compound with moments on an open d shell can be several times too narrow.", "r²SCAN+rVV10 can choose the wrong magnetic order, or give one to a crystal that really has none."], "structure": {"cell": {"a": 14.109, "b": 4.247, "c": 16.138, "beta": 115.37}, "sites": [["Mn", "2a", 0, 0, 0], ["Mn", "2d", 0, 0.5, 0.5], ["Sb", "4i", 0.1507, 0, 0.3789], ["Sb", "4i", 0.2229, 0, 0.8666], ["Te", "4i", 0.1571, 0, 0.5601], ["Te", "4i", 0.1601, 0, 0.1777], ["Te", "4i", 0.3866, 0, 0.0476], ["Te", "4i", 0.4906, 0, 0.3187]], "relaxed_in": "r²SCAN+rVV10", "before_relaxation": {"source": "a guess, made by putting other elements into another crystal's structure, and relaxing or resizing it with learned potentials", "space_group": "C2/m", "cell": {"a": 14.101, "b": 4.325, "c": 16.574, "beta": 114.76}, "sites": [["Mn", "2a", 0, 0, 0], ["Mn", "2d", 0, 0.5, 0.5], ["Sb", "4i", 0.1469, 0, 0.38], ["Sb", "4i", 0.231, 0, 0.8736], ["Te", "4i", 0.1564, 0, 0.5558], ["Te", "4i", 0.1599, 0, 0.1751], ["Te", "4i", 0.3898, 0, 0.049], ["Te", "4i", 0.4898, 0, 0.3212]]}}, "values": {"formation_energy_eV_per_atom": -0.239, "energy_above_hull_meV_per_atom": 15, "cohesive_energy_eV_per_atom": 2.96, "band_gap_eV": 0.73, "gap_is_direct": false, "least_direct_gap_eV": 0.78, "density_g_per_cm3": 6.15, "volume_Å3_per_atom": 31.21, "magnetic_order": "antiferromagnetic", "kind_of_order_is_decided_in_this_method": true, "net_moment_μB_per_formula_unit": 0.0, "formation_energy_with_spin_orbit_eV_per_atom": -0.229, "band_gap_with_spin_orbit_eV": 0.64, "dimensions_of_bonding": 3, "is_polar": false, "nearest_neighbours_Å": {"Mn–Te": 2.79, "Sb–Te": 2.84}, "neighbours": {"Mn1 and Mn2": "6 Te at 2.79 to 2.95 Å [MnTe₆ octahedron, angles 87 to 93°]", "Sb1": "6 Te at 2.89 to 3.31 Å", "Sb2": "5 Te (1 at 2.84, 2 at 2.96 and 2 at 3.26 Å) [2 more Te at 3.85 Å]", "Te1 and Te3": "3 Sb (1 at 2.84 to 2.89 and 2 at 3.25 to 3.26 Å) and 2 Mn at 2.92 to 2.95 Å", "Te2": "1 Mn at 2.79 Å and 3 Sb (2 at 2.96 and 1 at 3.31 Å)", "Te4": "1 Mn at 2.87 Å and 2 Sb at 2.94 Å"}, "lowest_mixture_of_other_formulas": [{"formula": "Sb2Te3", "space_group": "R-3m", "share_of_atoms": 0.714, "formation_energy_eV_per_atom": -0.128, "structure_is_from": "the Materials Project"}, {"formula": "MnTe", "space_group": "P4/nmm", "share_of_atoms": 0.286, "formation_energy_eV_per_atom": -0.568, "structure_is_from": "our own calculations"}], "energy_above_that_mixture_meV_per_atom": 15}, "notes_on_the_results": {"notes": ["Through its 6 Te, Mn1 shares edges with 2 Mn and 6 Sb, and corners with 6 Sb. Through its 6 Te, Mn2 shares edges with 2 Mn and 6 Sb, and corners with 4 Sb. Through its 6 Te, Sb1 shares edges with 3 Mn and 4 Sb, and corners with 3 Mn and 2 Sb (Sb–Te–Sb 120°). Through its 5 Te, Sb2 shares edges with 3 Mn and 4 Sb, and corners with 2 Mn and 2 Sb (Sb–Te–Sb 120°).", "The formation energy is relative to antiferromagnetic δ-Mn (lower in r²SCAN+rVV10 than its usual form), rhombohedral Sb and trigonal Te.", "Another structure of this formula, one built by analogy in space group R-3m, lies 7 meV per atom below the crystal. That structure has a formation energy of −0.246 eV per atom and 30.7 Å³ per atom, and is listed with 7 atoms in its primitive cell. On its own mesh of k-points, that structure's gap is 0.5 eV in r²SCAN+rVV10 (a full calculation may find another magnetic order, and a gap that differs by about 1 eV).", "The MnTe in the mixture lies 12 meV per atom below its usual form, which is in space group P6_3/mmc (COD 1537607)."], "on_the_method": {"known_error": "On compounds with a large volume per atom in our tests, it missed measured formation enthalpies by 0.06 eV per atom and volumes by 1.7% on average. Its competing phases and elements may have used any of our builds. Put on one zero, their energies agreed within 0.13 meV per atom in nine of ten, but about one magnetic run in fifty ended in another state."}}, "run_times": {"relaxation_and_ground_state": ["The learned potential PET-OMat, first guess at the structure, which DFT may not use (14 atoms): 9 s on 4 vCPUs (AMD EPYC).", "r²SCAN+rVV10 single point, 18 runs (spin-polarised): from 10 s (14 atoms, 36 k-points) to 56 s (56 atoms, 20 k-points, light settings) on 16 vCPUs (AMD EPYC), summing to 6.7 min.", "r²SCAN+rVV10 relaxation, 4 runs (spin-polarised): from 28 s (14 atoms, 120 k-points, 2 steps) to 51 s (28 atoms, 24 k-points, 8 steps) on 16 vCPUs (AMD EPYC), summing to 2.7 min.", "r²SCAN+rVV10 single point with band energies, 5 runs (28 atoms, spin-polarised): from 44 s (18 k-points, bands at 14 k-points) to 1.9 min (60 k-points, bands at 70 k-points) on 16 vCPUs (AMD EPYC), summing to 6.9 min.", "r²SCAN+rVV10+SOC single point with band energies (28 atoms, 18 k-points, bands at 14 k-points): 1.9 min on 16 vCPUs (AMD EPYC).", "Together these used 4.9 vCPU-hours."]}}